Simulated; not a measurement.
{"material": "amorphous SiO₂/largely crystalline HfO₂ with an oxide layer of 50% Ce and 50% Ti", "family": "dipole layers between amorphous silica and largely crystalline hafnia", "design": {"dopant": "Ti", "codopant": "Ce", "share": 50}, "added_cations_1e14_per_cm2": {"Ce": 3.63, "Ti": 3.63}, "method": "Learned potentials made this structure. NEP89 quenched the two films, and PET-MAD relaxed them, and then, with every mass set to 25 u, melted the middle of the stack at 5000 K, held it at 3200 K for 4.5 ps, cooled it to 1400 K in 9 ps and then to 100 K, and relaxed it. r²SCAN at 500 eV (PAW, Γ point, dipole correction) then relaxed it for up to 12 steps, towards 0.12 eV/Å. Atoms tagged 0 stayed where the potentials put them, and those tagged 2 moved as one body. The undoped stacks' and crystalline oxides' values were calculated beforehand in the DFT code, with the same PAW files. A threshold shift is the vacuum step of a blank, which is the same stack with a layer of HfO₂, less this stack's.", "check_against_measurements": "This method missed its check: for six elements, differences between mean shifts were 0.32 V off, where 0.25 was allowed and predicting no change gives 0.44. That supports a large change's direction, and not its size. The other quantities are unchecked. No measured shift was compared for Ce. Measured with Ti alone, in other stacks: about +0.25 V for 1 nm of its oxide (Maeng et al., Applied Physics Letters 96, 082905, 2010).", "limits": "There is no silicon channel, gate metal or fixed charge, and the layer was put at the interface by hand. The potentials have no explicit long-range electrostatics. PET-MAD's energies favour large dipoles more than r²SCAN's do, so it probably exaggerates differences between layers. The slab's free faces can set its gap. The melt's height is fixed by an assumed volume for each oxide, which the added thickness mostly repeats.", "note": "This is one small glass. Its step scatters from glass to glass by 0.6 to 1.2 V, depending on the layer, so only the mean of many is a prediction. A state's shares are as the DFT code divides it among the atoms, and another division would give other shares.", "zero_of_the_shifts": "The blank only adds HfO₂ to HfO₂, which should shift nothing, yet its vacuum step lies 0.26 ± 0.05 V from that of the stack with no layer, for an unknown cause. So the zero of these shifts is unsure by about that much, and those from the blank were mostly more negative than the measured ones.", "threshold_shift_of_all_cells_V": {"mean": -0.348, "standard_error": 0.055, "cells": 124, "mean_from_the_stack_with_no_layer": -0.085}, "r2SCAN": {"vacuum_step_hafnia_less_silica_eV": -0.861, "slab_gap_eV": 1.165, "highest_filled_state_shares": {"O": 0.95, "Si": 0.0, "Hf": 0.05, "Ce": 0.0, "Ti": 0.0}, "lowest_empty_state_shares": {"O": 0.03, "Si": 0.0, "Hf": 0.0, "Ce": 0.97, "Ti": 0.0}, "threshold_shift_V": 0.065, "largest_force_left_eV_per_angstrom": 0.071, "dopants": {"Ce": {"effective_coordination_number": 5.05, "oxygen_bond_angstrom": 2.249, "share_of_its_oxygens_on_Si": 0.2, "share_of_its_oxygens_on_Hf": 0.6}, "Ti": {"effective_coordination_number": 3.94, "oxygen_bond_angstrom": 1.837, "share_of_its_oxygens_on_Si": 0.44, "share_of_its_oxygens_on_Hf": 0.19}}, "Si_O_Si_bridges": 43, "oxygens_on_one_Si": 10, "O_O_bonds": 0}, "structure_from_the_learned_potentials": {"cell_angstrom": [10.5, 10.5, 29.0], "elements": "O Si O O Si O O O Si O O O Si Si O O Si O O Si Si Si O O O O O O O Si Si O O Si O Si Si O Si O O O O O O O Si O O Si O Si O Si O Si O O O Si O O O Si O O Si Si O O O O O O Hf O O Hf O Hf O Hf O O Hf O O O O O O Hf O O Hf Hf O O Hf O Hf O O O O O O Hf Hf Hf O Hf O Hf Hf O Hf O O O O Hf O O O Hf Hf O O Hf O O O Hf O O Hf O O O Hf O O O Ce Ce O O Ti Ce Ce O O O O O O Ti O O O O O Ti O Ti O O", "tags": "111010011110011110000000011011011100110100001000111110100110100100001011222122221211212122112121111122112111112221121122112212211222121112221221111111111111111111111111", "positions_angstrom": [[0.775, 5.779, 12.276], [9.877, 9.489, 12.061], [6.0, 6.17, 9.049], [5.727, 4.44, 7.247], [5.587, 8.479, 11.078], [9.86, 3.636, 5.848], [4.069, 10.345, 7.586], [8.866, 5.549, 14.083], [1.072, 1.436, 11.695], [6.842, 3.756, 9.537], [7.097, 8.306, 10.412], [3.89, 1.062, 5.244], [5.192, 7.603, 6.032], [6.069, 2.331, 12.366], [0.983, 4.67, 9.917], [3.256, 5.721, 9.026], [1.651, 5.952, 9.146], [2.062, 2.992, 5.596], [9.553, 6.292, 6.006], [6.739, 4.906, 8.405], [4.602, 10.347, 6.041], [10.162, 10.208, 6.474], [0.714, 2.523, 7.784], [4.682, 3.587, 5.16], [3.867, 2.398, 7.502], [0.666, 8.424, 12.306], [2.446, 0.635, 12.046], [0.279, 1.008, 5.676], [9.373, 4.144, 11.54], [8.375, 8.634, 9.39], [3.622, 2.554, 5.883], [3.002, 7.055, 12.316], [4.59, 2.113, 11.747], [5.531, 5.325, 16.214], [6.201, 0.14, 6.209], [4.479, 6.776, 8.875], [1.532, 7.151, 11.737], [0.691, 1.465, 10.126], [4.22, 1.172, 8.528], [3.337, 0.966, 9.804], [7.399, 4.626, 5.272], [4.439, 8.884, 5.334], [8.222, 4.952, 7.719], [5.248, 6.187, 5.237], [5.843, 1.418, 8.968], [1.017, 6.368, 7.713], [5.783, 4.693, 5.655], [9.318, 7.638, 8.341], [1.431, 7.227, 10.134], [0.462, 4.372, 11.45], [4.986, 10.01, 11.344], [3.895, 0.716, 11.313], [10.39, 0.518, 12.347], [8.778, 4.847, 6.172], [6.514, 3.867, 12.628], [7.301, 9.563, 6.711], [8.658, 9.953, 5.932], [1.156, 3.024, 12.094], [5.535, 7.704, 12.507], [10.303, 7.266, 7.097], [8.725, 1.976, 9.102], [10.142, 0.188, 8.028], [4.367, 7.405, 7.402], [7.167, 2.166, 9.654], [7.586, 9.566, 8.314], [0.325, 8.695, 6.443], [10.347, 1.604, 8.795], [0.586, 2.57, 6.168], [0.187, 2.967, 19.916], [6.732, 8.081, 6.309], [9.407, 9.269, 10.505], [4.476, 7.908, 10.017], [8.798, 9.499, 21.826], [5.299, 6.776, 22.025], [1.8, 8.25, 23.411], [4.784, 5.19, 17.677], [3.541, 1.854, 23.835], [0.046, 0.414, 22.305], [5.292, 4.246, 21.828], [0.046, 5.662, 22.312], [1.784, 0.378, 18.354], [5.301, 8.249, 23.416], [3.539, 5.44, 20.214], [1.389, 8.167, 17.953], [7.047, 0.412, 22.312], [3.562, 0.161, 20.19], [7.045, 1.852, 23.84], [7.136, 0.223, 20.194], [0.049, 9.545, 23.778], [1.797, 6.775, 22.023], [8.979, 7.846, 18.138], [8.914, 4.159, 19.756], [1.796, 1.526, 22.019], [3.893, 1.932, 16.392], [8.793, 2.998, 23.416], [1.747, 9.308, 19.676], [5.235, 0.136, 18.257], [4.65, 6.395, 15.31], [7.029, 1.204, 18.434], [8.873, 0.054, 18.068], [1.793, 2.998, 23.412], [7.052, 9.545, 23.788], [3.197, 9.356, 16.575], [7.039, 5.051, 20.07], [3.548, 7.106, 23.835], [5.244, 8.014, 17.766], [0.188, 9.41, 15.438], [5.148, 4.362, 19.612], [0.017, 1.49, 18.57], [1.771, 2.346, 15.95], [0.045, 1.851, 23.836], [3.547, 5.662, 22.31], [8.798, 6.776, 22.024], [3.618, 1.462, 18.544], [1.879, 4.191, 19.638], [8.796, 1.529, 22.023], [0.09, 6.686, 18.459], [10.462, 0.173, 20.17], [3.551, 9.548, 23.786], [0.05, 7.103, 23.839], [10.305, 6.426, 16.257], [8.849, 9.225, 19.708], [5.304, 9.496, 21.83], [5.297, 1.525, 22.026], [9.334, 5.001, 18.018], [8.8, 8.249, 23.413], [7.046, 5.661, 22.313], [0.066, 5.466, 20.192], [0.067, 8.125, 20.049], [3.546, 0.412, 22.309], [7.036, 4.294, 23.79], [1.803, 9.497, 21.825], [1.807, 5.566, 18.141], [5.293, 3.0, 23.414], [7.008, 8.279, 19.481], [1.854, 2.781, 17.972], [5.17, 9.171, 19.626], [8.787, 4.248, 21.832], [7.05, 7.102, 23.84], [1.793, 4.247, 21.829], [7.169, 7.698, 17.347], [0.038, 4.294, 23.786], [3.542, 4.297, 23.786], [10.32, 1.843, 16.505], [3.236, 7.243, 17.35], [10.318, 7.415, 14.51], [6.986, 1.322, 16.35], [0.96, 3.973, 15.248], [5.556, 2.088, 15.526], [9.495, 4.281, 15.925], [8.917, 0.063, 15.451], [5.728, 3.877, 15.51], [8.522, 2.524, 18.715], [7.145, 1.758, 11.251], [8.949, 9.12, 13.318], [3.527, 2.964, 19.862], [1.905, 0.814, 14.776], [2.309, 9.526, 15.108], [7.03, 5.898, 16.502], [7.725, 8.929, 15.906], [5.956, 1.573, 13.817], [3.823, 9.228, 13.966], [8.71, 2.948, 14.249], [8.286, 4.164, 13.031], [5.663, 2.662, 18.638], [4.11, 7.532, 13.707], [3.428, 8.164, 19.559], [2.045, 7.584, 14.856]]}, "structure_after_r2SCAN": {"cell_angstrom": [10.5, 10.5, 29.0], "elements": "O Si O O Si O O O Si O O O Si Si O O Si O O Si Si Si O O O O O O O Si Si O O Si O Si Si O Si O O O O O O O Si O O Si O Si O Si O Si O O O Si O O O Si O O Si Si O O O O O O Hf O O Hf O Hf O Hf O O Hf O O O O O O Hf O O Hf Hf O O Hf O Hf O O O O O O Hf Hf Hf O Hf O Hf Hf O Hf O O O O Hf O O O Hf Hf O O Hf O O O Hf O O Hf O O O Hf O O O Ce Ce O O Ti Ce Ce O O O O O O Ti O O O O O Ti O Ti O O", "tags": "111010011110011110000000011011011100110100001000111110100110100100001011222122221211212122112121111122112111112221121122112212211222121112221221111111111111111111111111", "positions_angstrom": [[0.801, 5.82, 12.249], [9.903, 9.514, 12.022], [6.001, 6.171, 9.047], [5.727, 4.44, 7.247], [5.594, 8.512, 11.052], [9.86, 3.636, 5.848], [4.069, 10.345, 7.586], [8.894, 5.61, 14.053], [1.081, 1.464, 11.689], [6.839, 3.753, 9.529], [7.106, 8.306, 10.401], [3.89, 1.062, 5.244], [5.192, 7.603, 6.032], [6.077, 2.385, 12.33], [0.996, 4.685, 9.907], [3.266, 5.715, 9.024], [1.664, 5.96, 9.135], [2.062, 2.992, 5.596], [9.553, 6.292, 6.006], [6.739, 4.906, 8.405], [4.602, 10.347, 6.041], [10.162, 10.208, 6.474], [0.714, 2.523, 7.784], [4.682, 3.587, 5.16], [3.867, 2.398, 7.502], [0.704, 8.468, 12.256], [2.453, 0.662, 12.04], [0.279, 1.008, 5.676], [9.385, 4.198, 11.515], [8.38, 8.636, 9.379], [3.622, 2.554, 5.883], [3.025, 7.099, 12.289], [4.591, 2.152, 11.729], [5.6, 5.465, 16.138], [6.201, 0.14, 6.209], [4.479, 6.776, 8.875], [1.562, 7.184, 11.7], [0.69, 1.475, 10.125], [4.22, 1.172, 8.528], [3.329, 0.987, 9.8], [7.399, 4.626, 5.272], [4.439, 8.884, 5.334], [8.222, 4.952, 7.719], [5.248, 6.187, 5.237], [5.843, 1.414, 8.961], [1.017, 6.368, 7.713], [5.783, 4.693, 5.655], [9.318, 7.638, 8.341], [1.454, 7.25, 10.102], [0.476, 4.408, 11.438], [4.997, 10.045, 11.307], [3.901, 0.747, 11.302], [10.393, 0.545, 12.338], [8.778, 4.847, 6.172], [6.518, 3.924, 12.568], [7.301, 9.563, 6.711], [8.658, 9.953, 5.932], [1.158, 3.054, 12.083], [5.554, 7.761, 12.49], [10.303, 7.266, 7.097], [8.725, 1.974, 9.093], [10.142, 0.188, 8.028], [4.367, 7.405, 7.402], [7.167, 2.164, 9.638], [7.586, 9.566, 8.314], [0.325, 8.695, 6.443], [10.347, 1.604, 8.795], [0.586, 2.57, 6.168], [0.243, 3.102, 19.839], [6.732, 8.081, 6.309], [9.412, 9.293, 10.483], [4.484, 7.922, 10.004], [8.859, 9.613, 21.741], [5.36, 6.89, 21.94], [1.86, 8.364, 23.326], [4.864, 5.326, 17.598], [3.602, 1.968, 23.75], [0.106, 0.528, 22.22], [5.353, 4.361, 21.744], [0.106, 5.777, 22.227], [1.842, 0.516, 18.265], [5.362, 8.364, 23.331], [3.599, 5.566, 20.113], [1.44, 8.3, 17.873], [7.108, 0.526, 22.227], [3.626, 0.29, 20.095], [7.105, 1.966, 23.755], [7.208, 0.352, 20.101], [0.11, 9.659, 23.693], [1.858, 6.89, 21.938], [9.038, 8.008, 18.028], [8.968, 4.292, 19.682], [1.856, 1.64, 21.934], [3.947, 2.08, 16.306], [8.854, 3.113, 23.331], [1.797, 9.439, 19.591], [5.308, 0.277, 18.167], [4.676, 6.497, 15.243], [7.096, 1.345, 18.353], [8.936, 0.201, 17.973], [1.854, 3.112, 23.327], [7.113, 9.66, 23.703], [3.257, 9.493, 16.504], [7.098, 5.17, 19.996], [3.609, 7.22, 23.75], [5.299, 8.159, 17.694], [0.192, 9.495, 15.381], [5.21, 4.488, 19.537], [0.075, 1.631, 18.506], [1.819, 2.48, 15.872], [0.106, 1.965, 23.751], [3.607, 5.777, 22.225], [8.858, 6.89, 21.939], [3.679, 1.588, 18.459], [1.939, 4.32, 19.559], [8.856, 1.643, 21.938], [0.132, 6.827, 18.387], [10.519, 0.302, 20.078], [3.612, 9.662, 23.702], [0.111, 7.218, 23.754], [10.363, 6.495, 16.186], [8.904, 9.363, 19.625], [5.365, 9.611, 21.745], [5.358, 1.639, 21.941], [9.33, 5.164, 17.943], [8.86, 8.364, 23.328], [7.107, 5.775, 22.228], [0.111, 5.596, 20.101], [0.113, 8.255, 19.97], [3.607, 0.526, 22.224], [7.097, 4.408, 23.705], [1.864, 9.611, 21.74], [1.844, 5.697, 18.065], [5.354, 3.114, 23.33], [7.068, 8.404, 19.402], [1.896, 2.921, 17.885], [5.228, 9.311, 19.546], [8.848, 4.363, 21.747], [7.111, 7.216, 23.756], [1.854, 4.361, 21.744], [7.216, 7.872, 17.27], [0.099, 4.408, 23.701], [3.602, 4.411, 23.702], [10.359, 1.992, 16.431], [3.29, 7.356, 17.302], [10.354, 7.497, 14.456], [7.09, 1.493, 16.276], [0.984, 4.082, 15.16], [5.621, 2.224, 15.484], [9.519, 4.355, 15.897], [8.988, 0.23, 15.375], [5.84, 4.017, 15.438], [8.588, 2.673, 18.619], [7.147, 1.769, 11.24], [8.984, 9.121, 13.278], [3.588, 3.091, 19.764], [1.885, 0.922, 14.729], [2.355, 9.635, 15.05], [7.086, 6.093, 16.389], [7.74, 9.145, 15.845], [5.985, 1.647, 13.792], [3.851, 9.336, 13.891], [8.73, 3.007, 14.194], [8.292, 4.241, 13.0], [5.74, 2.804, 18.545], [4.124, 7.626, 13.67], [3.481, 8.305, 19.476], [2.091, 7.706, 14.809]]}, "run_times": ["melt and quench of 2 cells with the learned potential PET-MAD, 64 runs (168 atoms): 2,435 to 5,540 s each on 4 vCPUs (AMD EPYC, Intel Xeon).", "r²SCAN relaxation, 128 runs (168 atoms): 388 to 6,854 s each on 16 vCPUs (AMD EPYC, Intel Xeon).", "HSE06 single point, 3 runs (168 atoms): 588 to 840 s each on 16 vCPUs (AMD EPYC)."]}